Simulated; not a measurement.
{"formula": "Sc4CuGa3", "space_group": "Pmm2", "property": "orbital make-up of the electronic states", "method": {"name": "r²SCAN, with Löwdin's projections of the states", "program": "our DFT code", "known_error": "In our tests on 61 crystals, our DFT code and VASP agreed within 0.05 eV on a centre and 1 point on a share nine times in ten, but another choice of orbitals often changes a share by 10 to 60% of itself, and typically moves a centre by 0.1 eV, or by 0.3 for an early metal's d and 0.7 for a metal's p."}, "notes": ["Our DFT code projects the states on free atoms' orbitals, made orthogonal by Löwdin's method, and our own script averages over energy, so counts and shares are approximate.", "A shell's centre is the mean energy of the middle 80% of its filled states, over all its element's atoms, and its marks are the means around their 10% and 90% points. Its count includes its share of the bonds, so a formally empty shell has one too.", "Energies are from the Fermi level, and states are counted down to −12 eV, or −17 for Sc 3d, Ga 4s and Ga 4p. A shell may have gaps between its marks, so its centre is a mean and needn't be a level. Weight in a distant band can pull a mark far out, and the centre too.", "Densities of states are of both spins, and are converged to about 5%, except beside narrow peaks and in dips. Those at the Fermi level are averaged over about 0.1 eV, so beside a steep edge they take in its tail.", "The rest of the states lies in shells that aren't named, such as most elements' outer s, or in no orbital, as between the atoms. Most metals' empty p shells aren't projected on, so their neighbours' counts and shares take in part of that weight.", "The d shell of Sc is wide enough to take in part of the neighbours' states, so its weight in the filled states and at the Fermi level can be too high."], "caution": "The crystal's structure or ground state is in some doubt; see the notes after the results.", "structure": {"cell": {"a": 3.506, "b": 4.137, "c": 10.479}, "sites": [["Sc", "1a", 0, 0, 0], ["Sc", "1b", 0, 0.5, 0.3105], ["Sc", "1c", 0.5, 0, 0.5147], ["Sc", "1d", 0.5, 0.5, 0.8029], ["Cu", "1a", 0, 0, 0.7302], ["Ga", "1b", 0, 0.5, 0.5847], ["Ga", "1c", 0.5, 0, 0.233], ["Ga", "1d", 0.5, 0.5, 0.081]], "relaxed_in": "r²SCAN", "starting_structure": "a calculated one from the Alexandria database"}, "values": {"filled_shells": {"Sc 3d": {"electrons_per_atom": 1.8, "centre_eV": -1.51, "lower_mark_eV": -4.9, "upper_mark_eV": -0.2}, "Cu 3d": {"electrons_per_atom": 9.7, "centre_eV": -3.36, "lower_mark_eV": -3.7, "upper_mark_eV": -2.8}, "Ga 4s": {"electrons_per_atom": 1.2, "centre_eV": -6.55, "lower_mark_eV": -8.7, "upper_mark_eV": -3.0}, "Ga 4p": {"electrons_per_atom": 2.6, "centre_eV": -2.39, "lower_mark_eV": -5.9, "upper_mark_eV": -0.6}}, "states_at_the_fermi_level_per_eV_per_atom": 0.65, "mean_states_per_eV_per_atom_in_ranges_from_the_fermi_level": {"−1.5 to 0 eV": 0.66, "−0.3 to 0 eV": 0.7, "0 to 0.3 eV": 0.68, "0 to 1.5 eV": 0.77}, "shares_at_the_fermi_level_percent": {"Sc 3d": 72, "Ga 4p": 16, "Cu 3d": 2, "Ga 4s": 1, "the rest": 10}, "states_at_the_fermi_level_per_eV_per_atom_of_its_element": {"Sc 3d": 0.93, "Cu 3d": 0.11, "Ga 4s": 0.012, "Ga 4p": 0.27}}, "ground_state": {"method": "r²SCAN", "program": "our DFT code", "energy_above_hull_meV_per_atom": 53, "magnetic_order": "ferromagnetic", "kind_of_order_is_decided_in_this_method": false}, "notes_on_the_results": {"notes": ["Within 1.5 eV of the Fermi level the density of states, per eV and atom and averaged over about 0.1 eV, is highest (0.94) at +0.60 eV. Within 1.5 eV of the Fermi level it is lowest (0.52) at the upper end of that range.", "The remaining notes are on the crystal's structure and ground state.", "Another structure of this formula, one from Alexandria in space group R-3m, lies 5 meV per atom below the crystal.", "The magnetic order is undecided, since a rougher run with opposed spins, which are slight within the atomic spheres, ended near or below parallel spins and wasn't followed up. DFT often gives a metal weak moments that the real one lacks, so this one's may not be real."]}, "run_times": {"this_property": ["Our DFT code, r²SCAN single point with density of states (8 atoms, 360 k-points, 2,128-point k-mesh for the density of states, spin-polarised): 83 s on 16 vCPUs (AMD EPYC)."]}}